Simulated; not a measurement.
{"formula": "Ca2NiAg", "space_group": "Amm2", "property": "electric field gradients and quadrupole couplings", "method": {"name": "r²SCAN", "program": "our DFT code", "known_error": "In our tests on 74 crystals, 83 quadrupole couplings of various elements lay typically 10% from the measured ones, and within 25% four times in five, though small ones can be far off."}, "notes": ["The gradients are for atoms at rest. Vzz is the tensor's principal value of largest size. A coupling is the size of eQVzz/h, for the isotope's tabulated quadrupole moment Q (Stone, IAEA, INDC(NDS)-0833, 2021). A site's number counts its element's sites in the structure's order.", "The gradient at Ni is less sure than the known error says. In our repeats of gradients over 0.3 × 10²¹ V/m² that passed our other checks, our DFT code's and VASP's sizes differed by over a quarter at 17 of 48 sites of Ni and 12 of 44 of Ir, against 4% of all others."], "caution": "Some of these results are doubtful; see the notes after them.", "structure": {"cell": {"a": 4.299, "b": 4.131, "c": 10.849}, "sites": [["Ca", "2a", 0, 0, 0], ["Ca", "2b", 0.5, 0, 0.2851], ["Ni", "2a", 0, 0, 0.7094], ["Ag", "2b", 0.5, 0, 0.579]], "relaxed_in": "r²SCAN", "starting_structure": "a calculated one from the Alexandria database"}, "values": {"sites": {"Ca1": {"Vzz_1e21_V_per_m2": 0.72, "asymmetry": 0.91, "Vzz_axis": "along a", "isotope": "43Ca", "quadrupole_coupling_size_MHz": 0.71, "highest_NQR_line_MHz": 0.139}, "Ca2": {"Vzz_1e21_V_per_m2": -0.92, "asymmetry": 0.19, "Vzz_axis": "along b", "isotope": "43Ca", "quadrupole_coupling_size_MHz": 0.912, "highest_NQR_line_MHz": 0.195}, "Ni": {"Vzz_1e21_V_per_m2": 1.25, "asymmetry": 0.56, "isotope": "61Ni", "quadrupole_coupling_size_MHz": 4.92, "highest_NQR_line_MHz": 2.58}, "Ag": {"Vzz_1e21_V_per_m2": 6.33, "asymmetry": 0.86}}}, "ground_state": {"method": "r²SCAN", "program": "our DFT code", "energy_above_hull_meV_per_atom": 89, "magnetic_order": "none"}, "notes_on_the_results": {"notes": ["At Ni and Ag, a coarser mesh of k-points may change the gradient by up to a quarter, or by 0.04 × 10²¹ V/m² where it is small.", "Where the asymmetry is near 1, Vzz's sign and axis say little."]}, "run_times": {"this_property": ["Our DFT code, r²SCAN single point with electric field gradients, 2 runs (4 atoms): 23 s (4,200 k-points) and 58 s (10,880 k-points) on 16 vCPUs (Intel Xeon)."]}}